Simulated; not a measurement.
{"formula": "SrTiO3", "space_group": "P2_1/m", "property": "dielectric response", "method": {"name": "r²SCAN perturbation theory, at 0 K", "program": "our DFT code", "known_error": "In our tests against measurements, in r²SCAN, electronic permittivities under 5, in transition metals' compounds, were typically 10% off (4 crystals), and static ones under 20 were 4% off (85, mostly measured at room temperature)."}, "notes": ["The indices and the reflectance, at normal incidence, hold well below the gap and above the vibrations, and the polarisability is by Clausius and Mossotti's relation. A single permittivity is a mean over directions, and the single index and the reflectance follow from the mean electronic permittivity. The principal indices are listed lowest first, and the birefringence is their spread.", "Tensors have x along a and y in the plane of a and b, and a Born tensor is that of the atom at its site's listed position, with a row for each direction of the field. An element's sites are numbered in the structure's order.", "The listed frequencies are harmonic, at Γ and transverse, with each degenerate set given once. Stability away from Γ wasn't calculated.", "The remaining notes are on the crystal's structure and ground state.", "In a wide-gap oxide of Ti, V, Nb, Ta, Mo or W, the gap in r²SCAN is typically 0 to 15% below the measured edge of absorption, by our tests."], "caution": "The crystal's structure or ground state is in some doubt; see the notes after the results.", "structure": {"cell": {"a": 5.807, "b": 3.863, "c": 7.85, "beta": 111.88}, "sites": [["Sr", "2e", 0.0531, 0.25, 0.3073], ["Ti", "2e", 0.4811, 0.25, 0.8385], ["O", "2e", 0.1928, 0.25, 0.6422], ["O", "2e", 0.5648, 0.25, 0.1097], ["O", "2e", 0.7456, 0.25, 0.7814]], "relaxed_in": "r²SCAN", "starting_structure": "a calculated one from the Open Quantum Materials Database"}, "values": {"static_permittivity": 9.89, "electronic_permittivity": 3.35, "ionic_permittivity": 6.54, "refractive_index": 1.83, "principal_refractive_indices": [1.789, 1.846, 1.856], "birefringence": 0.068, "reflectance_below_the_gap": 0.086, "electronic_polarisability_Å3_per_formula_unit": 8.57, "static_permittivity_tensor": [[8.4, 0, 0.95], [0, 12.2, 0], [0.95, 0, 9.05]], "electronic_permittivity_tensor": [[3.39, 0, 0.11], [0, 3.41, 0], [0.11, 0, 3.26]], "born_charges_e": [{"site": "Sr", "mean": 2.58, "tensor": [[2.79, 0, -0.11], [0, 2.49, 0], [0.05, 0, 2.46]]}, {"site": "Ti", "mean": 3.84, "tensor": [[3.6, 0, 0.42], [0, 4.46, 0], [0.32, 0, 3.46]]}, {"site": "O1", "mean": -2.24, "tensor": [[-2.17, 0, -1.02], [0, -1.69, 0], [-1.06, 0, -2.85]]}, {"site": "O2", "mean": -2.24, "tensor": [[-0.88, 0, 0.04], [0, -3.74, 0], [0.15, 0, -2.08]]}, {"site": "O3", "mean": -1.95, "tensor": [[-3.33, 0, 0.67], [0, -1.52, 0], [0.53, 0, -0.99]]}], "infrared_active_frequencies_cm-1": [109, 162, 181, 204, 300, 323, 323, 437, 438, 584, 691, 793], "permittivity_that_each_adds": [0.94, 0.02, 1.11, 0.31, 1.6, 0.67, 0.19, 0.06, 0.65, 0.4, 0.34, 0.26], "other_optical_frequencies_cm-1": [63, 110, 147, 167, 206, 211, 256, 324, 325, 335, 406, 538, 614, 728, 841], "highest_polar_longitudinal_frequency_cm-1": 904}, "measured": ["Measured on SrTiO3 (Pm-3m): electronic permittivity 6.1 (from refractive index squared).", "Measured on SrTiO3 (perovskite, Pm-3m): electronic permittivity 5.2.", "Measured on SrTiO3 (cubic perovskite, Pm-3m): highest zone-centre phonon 546.1 cm⁻¹ (single crystal, 300 K, FTIR reflectivity).", "Measured on SrTiO3 (cubic perovskite, Pm-3m): highest zone-centre phonon 546 cm⁻¹ (earlier experimental reports).", "Measured on SrTiO3 (Pm-3m): refractive index 2.49 (average index, visible).", "Measured on SrTiO3 (Pm-3m): refractive index 2.409 (single crystal, at 589 nm).", "Measured on SrTiO3 (Pm-3m): refractive index 2.3853 (at 640 nm).", "Measured on SrTiO3 (phase not stated): size of the birefringence 0.0024 (single crystal, fully 18O-substituted, approximate low-temperature maximum, under 1.40 kV/cm along [110], rotating analyzer).", "Measured on SrTiO3 (phase not stated): size of the birefringence 0.001 (single crystal, 99% 18O-substituted, ferroelectric, approximate low-temperature maximum, zero field, rotating analyzer).", "Measured on SrTiO3 (Pm-3m): static permittivity 300 (microwave).", "Measured on SrTiO3 (cubic, Pm-3m): static permittivity 310.", "Measured on SrTiO3 (Pm-3m): static permittivity 320 (ceramic, at 50 Hz, zero-bias value, Schering bridge)."], "ground_state": {"method": "r²SCAN", "program": "our DFT code", "energy_above_hull_meV_per_atom": 82, "magnetic_order": "none"}, "repeats": [{"of": "the dielectric response", "report": ["VASP calculated the response to a field from finite fields, and the vibrations at Γ from displacements in r²SCAN, for the crystal as our DFT code relaxed it.", "Electronic permittivity ε∞, with the ions held: 3.40 along b, and from 3.20 to 3.44 in the plane of a and c, with a mean of 3.35. Well below the gap and above the vibrations, the mean gives a refractive index of 1.829, and the birefringence is 0.067.", "Born charges in e, as means over directions: Sr +2.58, Ti +3.82 (principal values +3.15, +3.89 and +4.43), O1 −2.23 (principal values −3.60, −1.68 and −1.42), O2 −2.22 (principal values −3.72, −2.08 and −0.87), O3 −1.95 (principal values −3.47, −1.52 and −0.84).", "Static permittivity, with the ions free and the cell held: 12.1 along b, and from 7.71 to 9.70 in the plane of a and c, with a mean of 9.85. Of the 6.51 that the ions add to the mean, 1.61 comes from the vibration at 300 cm⁻¹ (kinetic energy 84% O and 15% Ti), 1.12 from that at 181 cm⁻¹ (49% Sr, 34% O and 17% Ti) and 0.92 from that at 110 cm⁻¹ (60% O, 30% Sr and 11% Ti). The polar vibrations' mean frequency, weighted by what each adds and taken over inverse squares, is 208 cm⁻¹.", "Optical vibrations at Γ, without the longitudinal shift, run from 63 to 840 cm⁻¹, and number 27. The lowest one's kinetic energy is 54% Sr, 33% O and 13% Ti, and the highest one's 81% O and 19% Ti. With the field that a long polar wave brings, the highest frequency in any direction is 903 cm⁻¹, and that vibration's kinetic energy is 72% O and 28% Ti.", "VASP's response to a field is on a fixed k-mesh, and unlike our DFT code's has no test of its own error. We set its finite fields up to 2.5 times as strong as those from which VASP warns of tunnelling."]}], "notes_on_the_results": {"notes": ["Of the 6.54 that the ions add to the mean permittivity, 1.60 comes from the vibration at 300 cm⁻¹ (kinetic energy 84% O and 14% Ti), 1.11 from that at 181 cm⁻¹ (49% Sr, 34% O and 17% Ti) and 0.94 from that at 109 cm⁻¹ (60% O, 30% Sr and 11% Ti). The polar vibrations' mean frequency, weighted by what each adds and taken over inverse squares, is 207 cm⁻¹.", "The lowest optical vibration's kinetic energy is 54% Sr, 33% O and 13% Ti, and the highest one's 81% O and 19% Ti.", "The structure's symmetry forbids piezoelectricity.", "The remaining notes are on the crystal's structure and ground state.", "The crystal lies 82 meV per atom above another structure of this formula, one from the Materials Project in space group I4/mcm."]}, "run_times": {"this_property": ["Our DFT code, r²SCAN DFPT Γ-point phonons, permittivity and Born charges with their ground state (10 atoms, 60 k-points, further k-points of its own for the field's response): 18 s on 16 vCPUs (AMD EPYC)."]}}